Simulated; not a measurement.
{"formula": "SrVHTeO6", "space_group": "P2_1/c", "property": "surface energy and band edges", "of": {"face": "(1 0 0)", "termination": "SrHO, with O at 0.53 Å beneath it as cut"}, "method": {"name": "r²SCAN on a slab, with HSE06 for the band edges that are marked so", "program": "dft", "known_error": "In our tests on ten faces, ionisation energies were on average 0.4 eV off in HSE06 and 0.8 in r²SCAN, and up to 1.1 and 1.7 too low (MgO), and seven faces' affinities 0.3 and 0.4 eV off on average, and up to 0.9 and 1.2; the surface energy is untested."}, "notes": ["The band edges are the crystal's own, and leave out the face's states in the gap.", "The slab is bare and stoichiometric. A learned potential (PET-OMat) chose its cut and starting positions, from which r²SCAN relaxed it, with its middle held. A reconstruction may have been missed.", "The values leave out spin–orbit coupling.", "The remaining notes are on the crystal's structure and ground state.", "In our tests on thirteen oxides of pentavalent V, the gap in r²SCAN was from 13% narrower than the measured one to 30% wider, and more often wider."], "structure": {"cell": {"a": 7.011, "b": 6.848, "c": 12.049, "beta": 101.08}, "sites": [["Sr", "4e", 0.0958, 0.0201, 0.3377], ["V", "4e", 0.3429, 0.1605, 0.6407], ["H", "4e", 0.0844, 0.5409, 0.4075], ["Te", "4e", 0.3055, 0.6592, 0.5784], ["O", "4e", 0.0855, 0.6377, 0.641], ["O", "4e", 0.1648, 0.661, 0.4224], ["O", "4e", 0.2109, 0.1922, 0.7399], ["O", "4e", 0.22, 0.5178, 0.0516], ["O", "4e", 0.3487, 0.1239, 0.0591], ["O", "4e", 0.4371, 0.5751, 0.8024]], "relaxed_in": "r²SCAN", "starting_structure": "a calculated one from the Materials Cloud three-dimensional crystals database, as copied in the data set Massive Atomic Diversity", "slab": {"atoms": 120, "thickness_A": 20.6, "surface_cell": {"a": 6.85, "b": 12.05, "gamma": 90.0}}}, "values": {"surface_energy_J_per_m2": 0.47, "ionisation_energy_eV": 6.49, "electron_affinity_eV": 2.83, "ionisation_energy_hse06_eV": 7.11, "electron_affinity_hse06_eV": 2.44, "gap_at_face_eV": 3.31, "filled_surface_states_above_valence_top_eV": 0.35, "tensile_surface_stress_averaged_over_directions_N_per_m": 1.1, "outer_atoms_move_out_from_slab_middle_A": {"Sr": -0.29, "O": 0.1, "H": -0.59}}, "ground_state": {"method": "r²SCAN", "program": "dft", "energy_above_hull_meV_per_atom": 0, "magnetic_order": "none"}, "notes_on_the_results": {"notes": ["The cut breaks 14.5 Sr–O (2.62 to 2.80 Å) bonds per nm², besides 4.8 H–O (1.73 Å) contacts, for the two new faces together.", "Another cut of this face gives 0.4 J/m²."]}, "run_times": {"this_property": ["The learned potential PET-OMat, first guess at the structure, which DFT may not use (40 atoms): 16 s on 4 vCPUs (AMD EPYC).", "The learned potential PET-OMat, screening and relaxations of candidate slabs, 4 runs: from 4.9 min (at most 128 atoms, 1 face) to 20 min (at most 128 atoms, 12 faces) on 16 vCPUs (AMD EPYC), summing to 40 min.", "r²SCAN relaxation in a fixed cell, 10 runs (cell with vacuum): from 25 s (40 atoms, 9 k-points, 7 steps) to 2.8 min (120 atoms, 6 k-points, 6 steps) on 16 vCPUs (Intel Xeon), summing to 15 min.", "r²SCAN single point, 16 runs: from 9 s (40 atoms, 24 k-points) to 2.1 min (120 atoms, 6 k-points, cell with vacuum) on 16 vCPUs (Intel Xeon), summing to 9.4 min.", "r²SCAN single point, 2 runs (40 atoms, 4 k-points, cell with vacuum): 28 to 29 s each on 4 vCPUs (Intel Xeon).", "r²SCAN single point with band energies, 5 runs (cell with vacuum): from 67 s (80 atoms, 9 k-points, bands at 20 k-points) to 3.1 min (120 atoms, 6 k-points, bands at 14 k-points) on 16 vCPUs (Intel Xeon), summing to 10 min.", "r²SCAN single point with band energies, 2 runs (40 atoms, 12 k-points, bands at 1 k-point): 27 s each on 4 vCPUs (Intel Xeon).", "HSE06 single point with band energies (40 atoms, 12 k-points, bands at 3 k-points): 53 s on 16 vCPUs (Intel Xeon).", "HSE06 single point, 5 runs (cell with vacuum): from 68 s (40 atoms, 4 k-points) to 2.0 min (80 atoms, 2 k-points) on 16 vCPUs (Intel Xeon), summing to 7.2 min.", "Together these used 22 vCPU-hours.", "These runs were for 5 cuts of its faces together."]}}